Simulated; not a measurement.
{"formula": "Y4AlN3", "space_group": "P6_3/mmc", "property": "plasma frequency and Fermi velocity", "method": {"name": "r²SCAN", "program": "The DFT code and BoltzTraP2 26.3.1", "known_error": "In our tests on 28 metals, its plasma frequencies missed the measured ones by 13% in the median and were mostly too high, most of all in the magnets Fe and FeSn, at 1.7 and 2.6 times the measured."}, "notes": ["BoltzTraP2 interpolated the bands from 7776 irreducible k-points. The sums over the Fermi surface are at 300 K, without spin–orbit coupling. The plasma frequency is Drude's, unscreened. All electrons are taken to have one mean free path λ, which isn't calculated. Correlations that make electrons heavier are left out."], "structure": {"cell": {"a": 3.478, "c": 26.678}, "sites": [["Y", "4e", 0, 0, 0.1555], ["Y", "4f", "1/3", "2/3", 0.0517], ["Al", "2c", "1/3", "2/3", 0.25], ["N", "2a", 0, 0, 0], ["N", "4f", "1/3", "2/3", 0.6078]], "relaxed_in": "r²SCAN", "starting_structure": "a calculated one from the Open Quantum Materials Database"}, "values": {"plasma_frequency_eV": 3.46, "rms_fermi_velocity_1e5_m_per_s": 5.61, "resistivity_times_mean_free_path_1e-16_ohm_m2": 23.7, "lowest_plasma_frequency_eV": 1.03, "highest_plasma_frequency_eV": 4.17, "resistivity_times_mean_free_path_along_best_axis_1e-16_ohm_m2": 16.4, "resistivity_times_mean_free_path_along_worst_axis_1e-16_ohm_m2": 220}, "ground_state": {"method": "r²SCAN", "program": "dft", "energy_above_hull_meV_per_atom": 86, "magnetic_order": "none"}, "notes_on_the_results": {"notes": ["The plasma frequency is 4.17 eV in the ab plane and 1.03 along c, with a root mean square of 3.46. On their own k-mesh, these sums have 0.25 states per eV and atom at the Fermi level.", "The resistivity times λ is 16.4 × 10⁻¹⁶ Ω m² in the ab plane and 220 along c, with a harmonic mean of 23.7."]}, "run_times": {"this_property": ["r²SCAN single point with band energies, 18 runs (16 atoms, 242 k-points): from 10 s (bands at 80 k-points) to 59 s (bands at 1,555 k-points) on 16 vCPUs (AMD EPYC), summing to 10 min.", "BoltzTraP2, band interpolation and Boltzmann transport, 6 runs (16 atoms, 5 bands): from 4 s (80 irreducible k-points) to 71 s (2,964 irreducible k-points) on 4 vCPUs (Intel Xeon), summing to 1.7 min.", "BoltzTraP2, band interpolation and Boltzmann transport (16 atoms, 5 bands, 7,776 irreducible k-points): 5.8 min on 32 vCPUs (AMD EPYC).", "Together these used 6.0 vCPU-hours."]}}